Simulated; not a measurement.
{"formula": "Sr4SnO6", "space_group": "R-3c", "property": "Seebeck coefficient against doping and temperature", "of": {"carriers": "electrons"}, "method": {"name": "Boltzmann equation at a constant relaxation time, on HSE06's bands with spin–orbit coupling, as our own script fitted them to its levels and r²SCAN's", "program": "The DFT code and BoltzTraP2 26.3.1", "known_error": "In our only tests with gaps over 1 eV in r²SCAN, on three oxides and TiCoSb, whose gaps reach 2.2 eV, it fell short of all 14 measured coefficients, typically by a third."}, "notes": ["BoltzTraP2 interpolated the bands from 75 k-points that symmetry leaves distinct, and misses further points near the edges by about 8 meV.", "Each mass is that of one parabolic band with as many electrons and the same conductivity or Seebeck coefficient.", "The values without an axis are for grains of all orientations side by side.", "While one sign of carrier conducts, the coefficient depends on how the relaxation time changes with energy, and not on its length. The second set of values has scattering in proportion to the density of states, which in doped crystals missed measurements by more, nearly always falling short, and sometimes had the wrong sign.", "The highest power factor is sought among the dopings of 10¹⁷ to 10²¹ per cm³ that give the coefficient the carriers' own sign, and leave the Fermi level within 0.5 eV of the gap.", "Doping only moves the Fermi level in the static crystal's bands, which is crude at 10²¹ per cm³. Phonon drag and polarons are left out, and whether the crystal can be so doped or so heated isn't calculated.", "The remaining notes are on the crystal's structure and ground state.", "The gap in r²SCAN is typically 20 to 30% too narrow, by our tests."], "caution": "Some of these results are doubtful; see the notes after them.", "values": {"net_doping_per_cm3": [1e+18, 1e+19, 1e+20, 1e+21], "seebeck_coefficient_microvolt_per_K": {"300 K": [-361, -175, -50, null], "600 K": [-451, -257, -96, null], "900 K": [-505, -309, -133, null]}, "seebeck_coefficient_with_scattering_by_density_of_states_microvolt_per_K": {"300 K": [-312, -135, -30, null], "600 K": [-402, -211, -62, null], "900 K": [-454, -259, -91, null]}, "seebeck_coefficient_by_axis_microvolt_per_K": {"a": {"300 K": [-361, -175, -50, null], "600 K": [-451, -257, -96, null], "900 K": [-504, -308, -132, null]}, "c": {"300 K": [-361, -175, -51, null], "600 K": [-452, -258, -97, null], "900 K": [-506, -310, -134, null]}}, "conductivity_over_relaxation_time_1e18_per_ohm_m_s": {"300 K": [0.077, 0.77, 7.2, null], "600 K": [0.075, 0.75, 7.1, null], "900 K": [0.073, 0.72, 6.9, null]}, "conductivity_over_relaxation_time_by_axis_1e18_per_ohm_m_s": {"a": {"300 K": [0.077, 0.76, 7.1, null], "600 K": [0.074, 0.74, 6.9, null], "900 K": [0.072, 0.71, 6.8, null]}, "c": {"300 K": [0.079, 0.78, 7.4, null], "600 K": [0.077, 0.76, 7.3, null], "900 K": [0.075, 0.74, 7.1, null]}}, "fermi_level_above_the_conduction_band_bottom_eV": {"300 K": [-0.04, 0.03, 0.21, null], "600 K": [-0.14, -0.01, 0.2, null], "900 K": [-0.26, -0.08, 0.18, null]}, "conductivity_mass_in_electron_masses": {"300 K": [0.36, 0.37, 0.39, null], "600 K": [0.38, 0.38, 0.4, null], "900 K": [0.39, 0.39, 0.41, null]}, "seebeck_mass_in_electron_masses": {"300 K": [0.36, 0.36, 0.37, null], "600 K": [0.36, 0.36, 0.37, null], "900 K": [0.36, 0.36, 0.37, null]}, "highest_power_factor_over_relaxation_time_1e10_W_per_m_K2_s": {"300 K": 2.5, "600 K": 6.8, "900 K": 12}, "doping_at_that_power_factor_per_cm3": {"300 K": 2e+19, "600 K": 5e+19, "900 K": 1e+20}, "seebeck_coefficient_at_that_power_factor_microvolt_per_K": {"300 K": -130, "600 K": -134, "900 K": -136}, "gap_of_these_bands_eV": 4.68}, "structure": {"cell": {"a": 9.895, "c": 12.044}, "sites": [["Sr", "6a", 0, 0, 0.25], ["Sr", "18e", 0.3597, 0, 0.25], ["Sn", "6b", 0, 0, 0], ["O", "36f", 0.0275, 0.1851, 0.3987]], "relaxed_in": "r²SCAN", "starting_structure": "a calculated one from the Alexandria database"}, "ground_state": {"method": "r²SCAN", "program": "dft", "energy_above_hull_meV_per_atom": 25, "magnetic_order": "none"}, "notes_on_the_results": {"notes": ["The bands are r²SCAN's, corrected by a fit to HSE06's own levels at 36 k-points. Near the edges the fit misses a point that is left out of it by about 7 meV, on average.", "The bands have a gap of 4.68 eV, against a gap of 3.74 eV in r²SCAN with spin–orbit coupling.", "Within 0.3 eV of their bottom, the conduction bands have minima at Γ (one valley).", "A null Seebeck coefficient at one doping is where the Fermi level would lie over 0.5 eV beyond the gap, which wasn't calculated."]}, "run_times": {"this_property": ["r²SCAN+SOC single point with band energies, 5 runs (22 atoms, 32 k-points): from 12 s (bands at 6 k-points) to 82 s (bands at 79 k-points) on 16 vCPUs (AMD EPYC), summing to 2.5 min.", "Gaussian-process model of a hybrid's correction to the bands, 3 runs: 1 to 2 s each on 4 vCPUs (AMD EPYC), summing to 5 s.", "HSE06+SOC single point with band energies, 5 runs (22 atoms, 3×3×3 k-mesh, bands at 6 k-points, light settings): 1.8 to 2.3 min each on 32 vCPUs (AMD EPYC), summing to 10 min.", "BoltzTraP2, band interpolation and Boltzmann transport (22 atoms, 24 bands, 75 irreducible k-points): 6 s on 4 vCPUs (AMD EPYC).", "BoltzTraP2, band interpolation and search for valleys (22 atoms, 24 bands, 75 irreducible k-points): 3 s on 4 vCPUs (AMD EPYC).", "Together these used 6.0 vCPU-hours."]}}